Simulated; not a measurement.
{"fragment": "MoBr3", "formula": "MoBr3", "face": "hexagonal MoSi₂(10-11)", "about": "Part of a network of reactions for the thermal atomic layer deposition of MoSi2 on itself. The slab was cut from the crystal at rev-vdW-DF2's lattice (a = 4.612, c = 6.600 Å), and is 6.8 Å thick, with its lowest 45% of atoms held and Si outermost. In rev-vdW-DF2 it had the lowest surface energy, by only 0.7%, of 24 endings of 6 low-index faces that aren't polar, each in its smallest cell, at chemical potentials midway between those of the film's equilibria with its two neighbouring solids. In rev-vdW-DF2's tests of this slab with Cl, CO and an adatom, a finer k-mesh than the energies' moved an energy of adsorption by up to 0.02 eV (1.5%), a wider cell (where the site was the same) by 0.02 eV (1.3%), and more held layers by 0.03 eV (2.0%), where the percentages are of those energies' mean size. The solid MoSi2 of a cycle's reactions is the usual form, against which this one's static energy is +0.028 eV an atom in rev-vdW-DF2. The film is taken to be this form of the crystal, though it may grow in another, or be amorphous.", "method": "Plane-wave PAW DFT. rev-vdW-DF2 made the structures and vibrations, from starts that learned potentials proposed, and r²SCAN+rVV10, optB88-vdW and RPBE are single points on those structures. optB88-vdW is close kin to rev-vdW-DF2, so their agreement shows little, and RPBE has no dispersion, so it binds large fragments too weakly. A star marks what is adsorbed. Each fragment is alone in its cell on a clean face, where a film that grows is crowded and rough. Energies are electronic, with no zero-point energy unless they say so. The slab is Mo18Si42, with its lowest 27 atoms held, in a cell of 1.07 nm² by 22.5 Å, with a dipole correction. Its k-mesh is 2×2 shifted for structures and 3×3 for energies, which are extrapolated from a Gaussian smearing of 0.2 eV. Each energy had a search for lower electronic states. rev-vdW-DF2's also tested for a magnet, and the other methods have spin only where it found one. Free molecules and solids were relaxed in rev-vdW-DF2 too, in cells and meshes of their own, and each method has one cutoff for them and the slab. Atoms count as bonded within 1.22 times the sum of their covalent radii plus 0.1 Å, and hollows of different stacking aren't told apart. Wavenumbers are with the slab held still, so by the reduced mass the stretch of a bond to one of its atoms is too low, by up to about half where that atom is much the lighter.", "search": "The learned potential PET-MAD relaxed 112 starts, which were made by docking it at random sites. It then tried 64 changes to the lowest. Another learned potential relaxed 144 more starts. DFT relaxed 5 of the proposed structures.", "known_errors": ["Against 9 binding energies of H, O and small molecules on Ru, Rh and Ir, derived from measurements, the mean absolute error was 0.33 eV (29% of the mean size) in rev-vdW-DF2, 0.49 (43%) in r²SCAN+rVV10, 0.33 (29%) in optB88-vdW and 0.29 (25%) in RPBE. In rev-vdW-DF2, all of them were too strong. RPBE's error is mostly that of NH₃ and two alkanes, which it binds too weakly or not at all. In rev-vdW-DF2, 7 differences between them of over 0.2 eV (0.61 on average) were 25% off, and 100% had the right sign. So rev-vdW-DF2 missed our pass mark (0.2 eV and 25%, with differences under 50% off and 85% right in sign). Trends between faces are barely tested. No measured case had a halogen, a precursor or a large ligand, or was on Mo or a compound.", "In all 26 whole reactions that were checked against tabulated enthalpies (of metal halides, carbonyls and RuO₄), all four methods put the way from the gaseous precursor to the film too far uphill, by a mean 1.6 to 1.9 eV a molecule (47% to 57% of the mean size). Their spread doesn't show this error, and how it's shared among the steps is unknown.", "A random 75 early fragments were searched again, about three times as hard and from another seed. In rev-vdW-DF2 that found a state over 0.1 eV lower (3% of a mean formation energy) in 6 of them, by at most 0.8 eV. The larger ones among them had had about 50 to 65 starts on PET-MAD, where later ones have 112."], "first_starts_that_became_something_else_on_PET-MAD": {"MoBr2* + Br*": 31, "MoBr* + 2 Br*": 1}, "adsorption_energy_eV": {"reaction": "MoBr3(g) → MoBr3*", "unpaired_electrons_in_the_gas": 3, "rev-vdW-DF2": -4.08, "r²SCAN+rVV10": -3.96, "optB88-vdW": -3.99, "RPBE": -2.32, "range": "1.76 eV, 49% of their mean size (0.12 eV without RPBE)", "signs": "agree"}, "formation_energy_eV": {"reaction": "Mo(solid) + 3 HBr(g) → MoBr3* + 1.5 H2(g)", "rev-vdW-DF2": -3.2, "r²SCAN+rVV10": -3.52, "optB88-vdW": -3.42, "RPBE": -1.97, "range": "1.55 eV, 51% of their mean size (0.32 eV without RPBE)", "signs": "agree"}, "desorption": {"about": "Whole, by detailed balance with an ideal gas, assuming that every collision sticks with no barrier, on 15 sites a nm². It may react sooner. The adsorbate's atoms vibrate harmonically on a rigid slab, with imaginary modes and those under 50 cm⁻¹ raised to that, which understates the entropy of what is loosely bound.", "°C": [200, 300, 400], "rev-vdW-DF2_zero_point_change_on_adsorbing_eV": 0.03, "free_energy_of_adsorption_at_10_Pa_eV": {"rev-vdW-DF2": [-2.57, -2.26, -1.97], "r²SCAN+rVV10": [-2.45, -2.15, -1.85], "optB88-vdW": [-2.48, -2.18, -1.88], "RPBE": [-0.81, -0.51, -0.21]}, "log10_rate_constant_per_s": {"rev-vdW-DF2": [-23.7, -16.3, -11.2], "r²SCAN+rVV10": [-22.5, -15.3, -10.3], "optB88-vdW": [-22.8, -15.6, -10.5], "RPBE": [-5.0, -0.9, 2.0], "range": [18.7, 15.4, 13.2], "range_without_RPBE": [1.2, 1.0, 0.9]}}, "in_rev-vdW-DF2": {"bonded": "Mo to 2 Mo and 3 Si; Br to 1 Mo and 2 Si; Br to 1 Si", "bonds_to_the_slab_Å": {"Mo1–Si(s)": [2.3, 2.37, 2.46], "Mo1–Mo(s)": [2.77, 3.39], "Br2–Mo(s)": [2.65], "Br2–Si(s)": [2.83, 2.9], "Br4–Si(s)": [2.38]}, "own_bonds_Å": {"Mo1–Br2": 2.72, "Mo1–Br3": 2.53, "Mo1–Br4": 2.87}, "bader_charge_e": -0.97, "bader_charges_e": {"Mo1": 0.5, "Br2": -0.43, "Br3": -0.49, "Br4": -0.54}, "work_function_eV": {"clean": 5.07, "with_it": 5.47}, "d_band_centre_of_the_bonded_atoms_when_clean_eV": -0.2, "largest_move_of_a_slab_atom_Å": 1.16, "wavenumbers_cm-1": "42 50 62 75 82 105 131 144 157 203 232 268", "poses_and_their_eV_above_it_on_the_structures_mesh": [["Mo to 2 Mo and 3 Si; Br to 1 Mo and 2 Si; Br to 1 Si", 0.0], ["Mo to 2 Mo and 3 Si; Br to 1 Mo; Br to 1 Si", 0.13], ["Mo to 2 Mo and 3 Si; Br to 1 Si; Br to 1 Mo and 1 Si", 0.23], ["Mo to 1 Mo and 4 Si; Br to 1 Si", 0.31]], "structure_Å": "Mo1 0.00 0.00 0.86; Br2 2.68 0.24 1.27; Br3 -0.16 -0.76 3.27; Br4 -0.16 2.56 2.14; Mo(s) -0.99 -0.83 -2.27; Mo(s) 1.84 -0.45 -1.16; Si(s) -0.01 1.40 -1.16; Si(s) -2.23 0.12 0.06; Si(s) -0.38 -2.14 0.10; Si(s) 4.36 -1.09 -0.69; Si(s) 3.06 2.88 0.33; Si(s) 0.81 3.52 0.18"}, "doubts": ["Some of these results are doubtful; see the notes after them."], "notes_on_the_results": {"doubts": ["It moves an atom of the slab by 1.16 Å, so it doesn't simply lie on the face as that was cut.", "In DFT 1 of its 5 starts didn't stay whole, and the lowest of those became MoBr2* + Br*, so this minimum may be a high and short-lived one, whose energy is no guide to how strongly the face binds it."]}, "run_times": ["a search for a fragment's poses with the learned potential PET-MAD (64 atoms): 421 s on 16 vCPUs (AMD EPYC).", "relaxations with a learned potential, and not DFT (64 atoms): 15 s on one shared H100.", "rev-vdW-DF2 relaxation of a slab, 6 runs (60 to 64 atoms): 35 to 223 s each on 16 vCPUs (AMD EPYC, Intel Xeon).", "rev-vdW-DF2 single point on a slab, with a search for lower electronic states, 3 runs (60 to 64 atoms): 17 to 202 s each on 16 vCPUs (AMD EPYC, Intel Xeon).", "r²SCAN+rVV10 single point on a slab, with a search for lower electronic states, 2 runs (60 to 64 atoms): 59 to 61 s each on 16 vCPUs (AMD EPYC).", "optB88-vdW single point on a slab, with a search for lower electronic states, 2 runs (60 to 64 atoms): 23 to 101 s each on 16 vCPUs (AMD EPYC, Intel Xeon).", "RPBE single point on a slab, with a search for lower electronic states, 2 runs (60 to 64 atoms): 23 to 34 s each on 16 vCPUs (Intel Xeon).", "rev-vdW-DF2 force constants of an adsorbate by finite differences in the DFT code (64 atoms): 225 s on 16 vCPUs (AMD EPYC)."]}